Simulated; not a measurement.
{"formula": "C14H16N2O4", "space_group": "Pc", "property": "spin–orbit splittings at the band edges", "method": {"name": "r²SCAN with spin–orbit coupling", "program": "dft", "known_error": "In our tests on 11 semiconductors with no atom heavier than tellurium, r²SCAN's split-off energies were typically 5% under the measured ones (in Carrier and Wei, arXiv:cond-mat/0403409), while its gaps are usually too narrow, and its spin splittings have had only one test against measurement (Sakano et al., arXiv:1205.3005)."}, "notes": ["The bands, and so the gap, were made self-consistent with spin–orbit coupling, with no atom moved.", "Coordinates of k are in the reciprocal axes of the conventional cell.", "The remaining notes are on the crystal's structure and ground state.", "In a crystal of molecules, the gap in r²SCAN+rVV10 was typically 35 to 45% narrower than by G₀W₀ in our tests."], "caution": "The crystal's structure or ground state is in some doubt; see the notes after the results.", "values": {"r²SCAN_gap_without_the_coupling_eV": 3.29, "r²SCAN_gap_with_the_coupling_eV": 3.29, "valence_top_at": "Γ", "conduction_bottom_at": "zone-boundary point k = (0.5, 0, 0)", "valence_spin_splitting_meV": 0, "valence_spin_splitting_coefficient_α_eV_Å": "under 0.05", "conduction_spin_splitting_meV": 0, "conduction_spin_splitting_coefficient_α_eV_Å": "under 0.05"}, "structure": {"cell": {"a": 3.651, "b": 8.222, "c": 21.582, "beta": 97.15}, "sites": [["C", "2a", 0, -0.008, 0], ["C", "2a", 0.0396, 0.1587, 0.9901], ["C", "2a", 0.0773, 0.3643, 0.146], ["C", "2a", 0.0453, 0.1149, 0.4519], ["C", "2a", 0.1085, 0.244, 0.1021], ["C", "2a", 0.1242, 0.2097, 0.9317], ["C", "2a", 0.165, 0.094, 0.8866], ["C", "2a", 0.4355, 0.405, 0.3418], ["C", "2a", 0.5825, 0.4745, 0.7991], ["C", "2a", 0.7443, 0.0215, 0.2289], ["C", "2a", 0.7476, 0.1165, 0.6836], ["C", "2a", 0.8269, 0.4555, 0.5711], ["C", "2a", 0.8538, 0.4332, 0.0238], ["C", "2a", 0.9987, 0.2791, 0.0392], ["H", "2a", 0.0199, 0.2454, 0.4573], ["H", "2a", 0.1698, 0.3371, 0.9222], ["H", "2a", 0.1659, 0.3425, 0.1953], ["H", "2a", 0.2327, 0.1297, 0.8409], ["H", "2a", 0.2273, 0.1264, 0.1158], ["H", "2a", 0.226, 0.1902, 0.3473], ["H", "2a", 0.3533, 0.4044, 0.7749], ["H", "2a", 0.5809, 0.1228, 0.2086], ["H", "2a", 0.636, 0.0197, 0.7711], ["H", "2a", 0.721, 0.4649, 0.2637], ["H", "2a", 0.7686, 0.3897, 0.8258], ["H", "2a", 0.7106, 0.335, 0.5619], ["H", "2a", 0.7557, 0.4657, 0.976], ["H", "2a", 1.0248, 0.0636, 0.2433], ["H", "2a", 0.9309, 0.3384, 0.6767], ["H", "2a", 0.9311, 0.0535, 0.5442], ["O", "2a", 0.3166, 0.2689, 0.314], ["O", "2a", 0.4172, 0.4316, 0.3972], ["O", "2a", 0.5943, 0.1123, 0.63], ["O", "2a", 0.9366, 0.2426, 0.7083], ["N", "2a", 0.1261, 0.0653, 0.3961], ["N", "2a", 0.9397, 0.488, 0.6312]], "relaxed_in": "r²SCAN+rVV10", "starting_structure": "a measured one from the Crystallography Open Database"}, "ground_state": {"method": "r²SCAN+rVV10", "program": "dft", "energy_above_hull_meV_per_atom": 164, "magnetic_order": "none"}, "notes_on_the_results": {"notes": ["Without the coupling, neither edge is a threefold level that lies clear of the other bands, so no split-off energy is given.", "Spins at the valence edge: the band's two branches lie within 1 meV of each other. Near Γ they have no splitting that is linear in k, or one with a coefficient under 0.05 eV Å.", "Spins at the conduction edge: the band's two branches lie within 1 meV of each other. Near the zone-boundary point k = (0.5, 0, 0) they have no splitting that is linear in k, or one with a coefficient under 0.05 eV Å.", "The remaining notes are on the crystal's structure and ground state.", "The crystal's relaxation moved far from the starting structure.", "Its volume ends 10% smaller and its cell's a ends 6% shorter than in the measured structure from which it began. The calculation leaves out thermal and zero-point expansion."]}, "run_times": {"this_property": ["r²SCAN single point, 2 runs (72 atoms): 19 s (20 k-points) and 52 s (60 k-points) on 16 vCPUs (Intel Xeon).", "r²SCAN single point with band energies, 3 runs (72 atoms, 20 k-points): from 32 s (bands at 17 k-points) to 51 s (bands at 52 k-points) on 16 vCPUs (Intel Xeon), summing to 2.0 min.", "r²SCAN+SOC single point with band energies (72 atoms, 20 k-points, with a search for the band edges over many further k-points): 5.0 min on 16 vCPUs (Intel Xeon).", "Together these used 2.2 vCPU-hours."]}}